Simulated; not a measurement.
{"formula": "SrCa5Cd3", "space_group": "P6_3/mcm", "property": "relaxed structure and formation energy", "method": {"name": "r²SCAN", "program": "dft", "known_error": "On alloys and other crystals with few anions or none in our tests, it missed measured formation enthalpies by 0.05 eV per atom and volumes by 1.5% on average. Its competing phases and elements may have used any of our builds. Put on one zero, their energies agreed within 0.13 meV per atom in nine of ten, but about one magnetic run in fifty ended in another state."}, "notes": ["A learned potential took the relaxation's first steps, and DFT finished it. No distortion of lower symmetry was looked for, except any that an order of spins or orbitals brings, so the crystal may be unstable against one.", "The hull is built from a list of measured and predicted phases of these elements, in the same method. Most of those were relaxed by a learned potential and then loosely by DFT, which in a few left the potential's cell as it was.", "The states at the Fermi level are averaged over about 0.1 eV.", "A label such as Ca1 counts that element's sites, in the structure's order.", "The formation energy is relative to fcc Sr (ferromagnetic in r²SCAN, unlike the real metal; the moments lower that metal by about 8 meV per Sr atom), fcc Ca and hcp Cd.", "Our list of phases has no other structure of this formula, so none was compared."], "structure": {"cell": {"a": 9.813, "c": 7.147}, "sites": [["Sr", "2b", 0, 0, 0], ["Ca", "4d", "1/3", "2/3", 0], ["Ca", "6g", 0.3391, 0, 0.25], ["Cd", "6g", 0.6663, 0, 0.25]], "relaxed_in": "r²SCAN", "before_relaxation": {"source": "a calculated one from the Alexandria database", "space_group": "P6_3/mcm", "cell": {"a": 9.842, "c": 7.145}, "sites": [["Sr", "2b", 0, 0, 0], ["Ca", "4d", "1/3", "2/3", 0], ["Ca", "6g", 0.3388, 0, 0.25], ["Cd", "6g", 0.6665, 0, 0.25]]}}, "values": {"formation_energy_eV_per_atom": -0.206, "energy_above_hull_meV_per_atom": 54, "cohesive_energy_eV_per_atom": 1.92, "band_gap_eV": 0.0, "states_at_fermi_level_per_eV_per_atom": 0.76, "unenhanced_sommerfeld_coefficient_mJ_per_K2_per_mol_of_atoms": 1.79, "density_g_per_cm3": 3.48, "volume_Å3_per_atom": 33.11, "magnetic_order": "none", "dimensions_of_bonding": 3, "is_polar": false, "nearest_neighbours_Å": {"Ca–Cd": 3.21, "Ca–Ca": 3.57, "Sr–Sr": 3.57}, "neighbours": {"Sr": "2 Sr at 3.57 Å, 6 Cd at 3.73 Å and 6 Ca at 3.78 Å", "Ca1": "8 Ca (2 at 3.57 and 6 at 3.70 Å) and 6 Cd at 3.73 Å", "Ca2": "5 Cd (1 at 3.21, 2 at 3.30 and 2 at 3.57 Å), 4 Ca at 3.70 Å and 2 Sr at 3.78 Å", "Cd": "9 Ca at 3.21 to 3.73 Å and 2 Sr at 3.73 Å"}, "lowest_mixture_of_other_formulas": [{"formula": "Ca3Cd2", "space_group": "P4_2/mnm", "share_of_atoms": 0.833, "formation_energy_eV_per_atom": -0.31, "structure_is_from": "the Materials Project"}, {"formula": "Sr2Ca", "space_group": "P-3m1", "share_of_atoms": 0.167, "formation_energy_eV_per_atom": -0.01, "structure_is_from": "our own calculations"}], "energy_above_that_mixture_meV_per_atom": 54}, "notes_on_the_results": {"notes": ["No lower state came from starting with parallel spins."]}, "run_times": {"relaxation_and_ground_state": ["The learned potential PET-MAD, first guess at the structure, which DFT may not use (18 atoms): 11 s on 4 vCPUs (AMD EPYC).", "r²SCAN single point, 2 runs (18 atoms): 21 s (80 k-points, light settings) and 81 s (36 k-points, spin-polarised) on 4 vCPUs (Intel Xeon).", "r²SCAN single point, 3 runs (18 atoms): from 8 s to 24 s (both of those: 80 k-points, spin-polarised, light settings) on 16 vCPUs, summing to 48 s.", "r²SCAN relaxation (18 atoms, 80 k-points, 4 steps): 27 s on 16 vCPUs (Intel Xeon).", "r²SCAN single point with band energies (18 atoms, 96 k-points, bands at 64 k-points): 27 s on 16 vCPUs (Intel Xeon).", "Together these used 35 vCPU-minutes."]}}